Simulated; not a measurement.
{"formula": "ZnNi2F6", "space_group": "P4_2/mnm", "property": "infrared spectrum", "method": {"name": "r²SCAN+U (U = 2.4 eV on Ni), from the harmonic vibrations at Γ and the Born charges, with those charges from Berry phases, and with the electronic permittivity in HSE06", "program": "dft", "known_error": "In our tests of r²SCAN on 200 measured infrared and Raman lines of 41 crystals, half of the frequencies were within 1.6% and nine in ten within 7%, soft ones worst, but no intensity was compared with a measurement; none of those tests was on a magnet."}, "notes": ["In our tests HSE06's electronic permittivity was 5% below the measured one in MnO, and 7 to 25% below PBEsol+U's in four oxides.", "By symmetry, the optical modes are 4A1g + 2B1g + 4B2g + 6Eg, seen in Raman spectra alone; 4A2u + 8Eu, seen in infrared spectra alone; and A1u + 2A2g + 5B1u + B2u, seen in neither.", "Only a few kinds of bond are examined in naming a mode's motion, so it may also stretch others.", "The lines are at their harmonic, transverse frequencies. Stability away from Γ wasn't calculated. Intensities are areas, averaged over directions and for a mole of the formula as it's written. A relative one has the largest as 100, and is null where symmetry forbids the line. Brackets give the direction of the field that is absorbed. Only the main shares of the kinetic energy are given.", "The remaining notes are on the crystal's structure and ground state.", "In our tests on five chlorides and bromides, the gap in r²SCAN with a U was up to 1.5 eV too narrow. We have tested no fluoride, whose gap may be several eV too narrow.", "r²SCAN+U can choose the wrong magnetic order, or give one to a crystal that really has none."], "values": {"infrared_active_lines": 12, "strongest_line_cm-1": 425, "its_intensity_km_per_mol": 886, "total_intensity_km_per_mol": 1940, "highest_polar_longitudinal_frequency_cm-1": 540, "lines": [{"frequency_cm-1": 60, "symmetry": "B1g", "relative_intensity": null, "raman_active": true, "kinetic_energy": "F 100%"}, {"frequency_cm-1": 101, "symmetry": "Eu (⊥ c)", "relative_intensity": 0, "raman_active": false, "kinetic_energy": "Zn 63%, Ni 20%, F 17%"}, {"frequency_cm-1": 115, "symmetry": "Eg", "relative_intensity": null, "raman_active": true, "kinetic_energy": "Ni 67%, F 33%"}, {"frequency_cm-1": 139, "symmetry": "A1u", "relative_intensity": null, "raman_active": false, "kinetic_energy": "F 100%"}, {"frequency_cm-1": 145, "symmetry": "B1u", "relative_intensity": null, "raman_active": false, "kinetic_energy": "Ni 43%, Zn 37%, F 20%"}, {"frequency_cm-1": 156, "symmetry": "A2g", "relative_intensity": null, "raman_active": false, "kinetic_energy": "F 100%"}, {"frequency_cm-1": 165, "symmetry": "Eu (⊥ c)", "relative_intensity": 5, "raman_active": false, "kinetic_energy": "F 71%, Zn 26%"}, {"frequency_cm-1": 191, "symmetry": "Eg", "relative_intensity": null, "raman_active": true, "kinetic_energy": "F 76%, Ni 24%"}, {"frequency_cm-1": 196, "symmetry": "Eu (⊥ c)", "relative_intensity": 19, "raman_active": false, "kinetic_energy": "F 64%, Zn 34%"}, {"frequency_cm-1": 214, "symmetry": "B1u", "relative_intensity": null, "raman_active": false, "kinetic_energy": "Zn 41%, Ni 31%, F 28%"}, {"frequency_cm-1": 221, "symmetry": "B2g", "relative_intensity": null, "raman_active": true, "kinetic_energy": "Ni 68%, F 32%"}, {"frequency_cm-1": 224, "symmetry": "Eu (⊥ c)", "relative_intensity": 9, "raman_active": false, "kinetic_energy": "F 42%, Ni 39%, Zn 19%"}, {"frequency_cm-1": 228, "symmetry": "B2u", "relative_intensity": null, "raman_active": false, "kinetic_energy": "F 100%"}, {"frequency_cm-1": 231, "symmetry": "B1g", "relative_intensity": null, "raman_active": true, "kinetic_energy": "F 100%"}, {"frequency_cm-1": 239, "symmetry": "Eg", "relative_intensity": null, "raman_active": true, "kinetic_energy": "Ni 75%, F 25%"}, {"frequency_cm-1": 241, "symmetry": "A2u (∥ c)", "relative_intensity": 3, "raman_active": false, "kinetic_energy": "Zn 69%, Ni 21%"}, {"frequency_cm-1": 256, "symmetry": "A2g", "relative_intensity": null, "raman_active": false, "kinetic_energy": "F 100%"}, {"frequency_cm-1": 268, "symmetry": "A1g", "relative_intensity": null, "raman_active": true, "kinetic_energy": "Ni 87%"}, {"frequency_cm-1": 275, "symmetry": "Eu (⊥ c)", "relative_intensity": 6, "raman_active": false, "kinetic_energy": "Ni 67%, Zn 24%"}, {"frequency_cm-1": 286, "symmetry": "Eg", "relative_intensity": null, "raman_active": true, "kinetic_energy": "F 98%"}, {"frequency_cm-1": 344, "symmetry": "Eu (⊥ c)", "relative_intensity": 0, "raman_active": false, "kinetic_energy": "F 91%", "motion": "stretches Zn–F and Ni–F"}, {"frequency_cm-1": 345, "symmetry": "Eg", "relative_intensity": null, "raman_active": true, "kinetic_energy": "F 88%", "motion": "stretches Ni–F"}, {"frequency_cm-1": 353, "symmetry": "A2u (∥ c)", "relative_intensity": 72, "raman_active": false, "kinetic_energy": "F 61%, Ni 33%", "motion": "stretches Ni–F"}, {"frequency_cm-1": 371, "symmetry": "A1g", "relative_intensity": null, "raman_active": true, "kinetic_energy": "F 91%", "motion": "stretches Zn–F and Ni–F"}, {"frequency_cm-1": 381, "symmetry": "B1u", "relative_intensity": null, "raman_active": false, "kinetic_energy": "F 83%", "motion": "stretches Ni–F"}, {"frequency_cm-1": 385, "symmetry": "B2g", "relative_intensity": null, "raman_active": true, "kinetic_energy": "F 97%", "motion": "stretches Zn–F"}, {"frequency_cm-1": 388, "symmetry": "A2u (∥ c)", "relative_intensity": 2, "raman_active": false, "kinetic_energy": "F 92%", "motion": "stretches Ni–F"}, {"frequency_cm-1": 395, "symmetry": "A1g", "relative_intensity": null, "raman_active": true, "kinetic_energy": "F 98%", "motion": "stretches Ni–F"}, {"frequency_cm-1": 396, "symmetry": "Eu (⊥ c)", "relative_intensity": 2, "raman_active": false, "kinetic_energy": "F 86%", "motion": "stretches Ni–F and Zn–F"}, {"frequency_cm-1": 407, "symmetry": "Eg", "relative_intensity": null, "raman_active": true, "kinetic_energy": "F 81%, Ni 19%", "motion": "stretches Ni–F"}, {"frequency_cm-1": 411, "symmetry": "B1u", "relative_intensity": null, "raman_active": false, "kinetic_energy": "F 95%", "motion": "stretches Ni–F"}, {"frequency_cm-1": 425, "symmetry": "Eu (⊥ c)", "relative_intensity": 100, "raman_active": false, "kinetic_energy": "F 82%, Ni 16%", "motion": "stretches Ni–F"}, {"frequency_cm-1": 482, "symmetry": "B1u", "relative_intensity": null, "raman_active": false, "kinetic_energy": "F 75%", "motion": "stretches Ni–F and Zn–F"}, {"frequency_cm-1": 491, "symmetry": "B2g", "relative_intensity": null, "raman_active": true, "kinetic_energy": "F 71%, Ni 29%", "motion": "stretches Ni–F"}, {"frequency_cm-1": 502, "symmetry": "A1g", "relative_intensity": null, "raman_active": true, "kinetic_energy": "F 98%", "motion": "stretches Ni–F and Zn–F"}, {"frequency_cm-1": 505, "symmetry": "A2u (∥ c)", "relative_intensity": 0, "raman_active": false, "kinetic_energy": "F 98%", "motion": "stretches Ni–F"}, {"frequency_cm-1": 530, "symmetry": "B2g", "relative_intensity": null, "raman_active": true, "kinetic_energy": "F 100%", "motion": "stretches Ni–F"}]}, "structure": {"cell": {"a": 4.675, "c": 9.289}, "sites": [["Zn", "2a", 0, 0, 0], ["Ni", "4e", 0, 0, 0.3332], ["F", "4f", 0.305, 0.305, 0], ["F", "8j", 0.3027, 0.3027, 0.3322]], "relaxed_in": "r²SCAN+U (U = 2.4 eV on Ni)", "starting_structure": "a calculated one from the Alexandria database"}, "ground_state": {"method": "r²SCAN+U", "program": "dft", "energy_above_hull_meV_per_atom": 1, "magnetic_order": "antiferromagnetic"}, "notes_on_the_results": {"notes": ["The Born charges, as means over directions and each element's atoms, are 2.32 for Zn, 2.14 for Ni and −1.10 for F. A line's dipole needn't follow from the mean Born charges, since their principal values run from −1.52 to −0.63 for F."]}, "run_times": {"this_property": ["r²SCAN+U finite-difference Γ-point phonons with their ground state (18 atoms, 75 k-points, spin-polarised): 8.9 min on 16 vCPUs (Intel Xeon).", "r²SCAN+U single point with Berry-phase polarisation, 9 runs (18 atoms, 75 k-points, spin-polarised): 10 to 56 s each on 4 vCPUs, summing to 3.1 min.", "r²SCAN+U single point with Berry-phase polarisation, 4 runs (18 atoms, 75 k-points, spin-polarised): 18 to 36 s each on 16 vCPUs (Intel Xeon), summing to 1.9 min.", "HSE06 single point (18 atoms, 18 k-points, spin-polarised): 26 s on 16 vCPUs (Intel Xeon).", "HSE06 DFPT permittivity and Born charges with their ground state (18 atoms, 18 k-points, further k-points of its own for the field's response, spin-polarised): 2.1 min on 16 vCPUs (AMD EPYC).", "Together these used 3.8 vCPU-hours."]}}